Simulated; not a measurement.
{"material": "amorphous Ge₃₈As₂₈Se₃₄", "family": "infrared chalcogenide glasses", "design": {"base": "Se", "second": "As", "second_percent": 28, "third": "Ge", "third_percent": 38, "fourth": null, "fourth_percent": 0}, "nominal_atomic_percent": {"As": 28.0, "Ge": 38.0, "Se": 34.0}, "method": "A learned potential (a NEP) cooled 6 melts of about 100 atoms (starting temperature 1200 K) at 0.7 K/ps, under 0.3 GPa, and another, PET-MAD, annealed them. r²SCAN+rVV10 then relaxed each glass's atoms and volume at 0 K. The melts were cooled under a load, which was chosen to bring six trial glasses near their measured densities. So fast a quench leaves more disorder than a real glass has, and the composition may really crystallise or unmix. VASP then calculated the cells in r²SCAN+rVV10 at one k-point, without spin. A cell counts as relaxed if no force is over 0.15 eV/Å. A learned potential proposes how the ions follow a strain or a field, and directions in which it slides are pinned. That can leave one cell's modulus a fifth too high. The moduli are Voigt's averages, an upper bound. Neighbours are counted within 0.4 Å of the sum of their covalent radii but not across four-membered rings, and their means are over the atoms. The mean bond length averages each kind of bond's median. The formation energy is from the elements' crystals and molecules, whose runs had their own cutoff and k-meshes, with no correction. The electrons' responses are plain r²SCAN's. The spectrum is of independent electrons on a finer mesh, with the empty bands raised by HSE06's shift. Tauc's line is fitted where α is 100,000 to 400,000 per cm. The index is at 1550 nm, from that spectrum alone. The index leaves out the defects' absorption, below the Tauc gap or under 0.25 eV in r²SCAN. From that cut up to the foot of the range of Tauc's fit, or to 0.2 eV above the cut if that is higher, ε₂ is capped by a curve of Tauc's form, (1 − cut/E)², which is scaled to meet the spectrum there, so that ε₂ falls to zero with no step. That shape is a choice. The index's standard error holds the cut and the cap still. A nearly gapless cell's index can be a fifth from the others'.", "check_against_measurements": {"summary": "Against measurements on chalcogenide films and glasses, this method's mean error, and its root-mean-square error in a change, were: density 3% low and 4% (32 cases, and 1 with no value); Young's modulus 14% low and 20% (32 cases); index 7% high and 11% (18 cases); dielectric constant κ 4% high and 24% (8 cases, and 2 with no value); Tauc gap 22% low and 29% (27 cases). Over amorphous materials of all sorts, they were 1% high and 2% for 50 bond lengths, and 1% high and 13% for 53 coordination numbers. Between like materials the Tauc gap did no better than predicting no change. There were too few cases to judge dielectric constant κ. No formation energy or thermal conductivity was compared. The check didn't have the cap on the spectrum, so the errors with that are untested.", "properties": {"density": {"bar": "met", "least_change_taken_as_resolved": "10%"}, "Young's modulus": {"bar": "missed, with an error in a change of 20%, against a bar of 13% and 44% for predicting no change", "least_change_taken_as_resolved": "22%"}, "refractive index": {"bar": "missed, with an error in a change of 11%, against a bar of 3.5% and 22% for predicting no change", "least_change_taken_as_resolved": "13%"}, "mean bond length": {"bar": "missed, with an error in a change of 2.7% among films, against a bar of 2% and 22% for predicting no change", "least_change_taken_as_resolved": "4%"}, "mean coordination number": {"bar": "missed, with an error in a change of 13% (15% among films), against a bar of 10% and 69% for predicting no change", "least_change_taken_as_resolved": "17%"}}, "failed": {"Tauc gap, between like materials": "an error in a change of 29%, against a bar of 9% and 24% for predicting no change"}}, "density_g_per_cm3": {"mean": 4.8, "standard_error": 0.034, "cells": 6}, "youngs_modulus_gpa": null, "refractive_index": {"mean": 3.612, "standard_error": 0.075, "cells": 4}, "static_dielectric_constant": {"mean": 17.367, "standard_error": 1.122, "cells": 2}, "tauc_gap_ev": {"mean": 0.838, "standard_error": 0.088, "cells": 4}, "mean_coordination": {"mean": 3.047, "standard_error": 0.007, "cells": 6}, "mean_bond_length_angstrom": {"mean": 2.459, "standard_error": 0.004, "cells": 6}, "formation_energy_ev_per_atom": {"mean": -0.041, "standard_error": 0.004, "cells": 6}, "reuss_lower_bound_on_youngs_modulus_gpa": null, "neighbours": {"As": {"As": {"number": 1.179, "median_distance_angstrom": 2.481}, "Ge": {"number": 1.762, "median_distance_angstrom": 2.487}, "Se": {"number": 0.179, "median_distance_angstrom": 2.429}}, "Ge": {"As": {"number": 1.298, "median_distance_angstrom": 2.487}, "Ge": {"number": 0.561, "median_distance_angstrom": 2.538}, "Se": {"number": 1.864, "median_distance_angstrom": 2.424}}, "Se": {"As": {"number": 0.147, "median_distance_angstrom": 2.429}, "Ge": {"number": 2.083, "median_distance_angstrom": 2.424}}}, "spectrum": {"note": "Near and below the gap it includes the defect states that so fast a quench leaves. There one cell's transition can dominate, and so coarse a mesh can exaggerate it.", "photon_energy_ev": [0.3, 0.8, 1.3, 1.8, 2.3, 2.8, 3.3, 3.8], "epsilon_2": [0.0, 2.964, 3.53, 6.24, 8.603, 10.457, 11.513, 12.521]}, "each_cells_hse06_gap_between_levels_at_gamma_ev": [0.864, 1.097, 0.617, 0.767], "hse06_shift_of_the_spectrum_ev": 0.353, "each_cells_refractive_index": [3.81, 3.552, 3.461, 3.615], "notes_on_the_results": {"why_null": "Values of youngs_modulus_gpa and reuss_lower_bound_on_youngs_modulus_gpa that aren't known to be sound are left out.", "remarks": ["Cell 1 gave no response to a field. Its Born charges missed their sum rule by over 0.1 e an atom, as a stalled run's can, and it is left out.", "Cell 3 gave no response to a field. Its gap in r²SCAN is under 0.25 eV, which is too narrow for a finite field.", "HSE06's highest filled and lowest empty levels at Γ may be a defect's.", "HSE06's shift is how much further apart it puts the six levels on each side of the gap, on average, than r²SCAN does.", "Tauc's line is fitted to the cells' mean r²SCAN spectrum of independent electrons, raised by HSE06's shift, where α is 100,000 to 400,000 cm⁻¹.", "The cells that have a spectrum have a mean density of 4.810 g/cm³.", "The index depends on the place and the shape of its cut. With a linear ramp from 0.2 eV below the cut to 0.2 eV above it, in place of the cap, it would be 3.721."]}, "run_times": ["melt and quench on a learned NEP in LAMMPS, and an anneal on PET-MAD-S 1.6, 6 runs (100 atoms): 758 to 913 s each on 4 vCPUs (Intel Xeon).", "r²SCAN+rVV10 relaxation in VASP, 6 runs (100 atoms): 451 to 1,382 s each on 16 vCPUs (AMD EPYC, Intel Xeon).", "r²SCAN response to a field in VASP, 3 runs (100 atoms): 1,201 to 4,491 s each on 16 vCPUs (AMD EPYC, Intel Xeon).", "r²SCAN+rVV10 elastic constants in VASP, 6 runs (100 atoms): 593 to 1,053 s each on 16 vCPUs (AMD EPYC, Intel Xeon).", "HSE06 levels in VASP, 4 runs (100 atoms): 106 to 168 s each on 16 vCPUs (Intel Xeon).", "r²SCAN optical spectrum in VASP, 4 runs (100 atoms): 316 to 831 s each on 16 vCPUs (Intel Xeon).", "r²SCAN+rVV10 force constants in VASP, 2 runs (100 atoms): 390 to 430 s each on 16 vCPUs (Intel Xeon).", "r²SCAN response to a field in VASP, with no result: 100 s on 16 vCPUs (AMD EPYC)."]}